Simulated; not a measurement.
{"formula": "Sr4AgAu", "space_group": "P4/mmm", "property": "Bader charges", "method": {"name": "r²SCAN, with Bader's analysis of the density", "program": "our DFT code", "known_error": "In our tests on over 100 crystals, our DFT code's and VASP's mean charges of an element differed by 0.01 e in the median, and by about 0.3 e at most, in perchlorates, where our DFT code's match a calculation with all the electrons."}, "notes": ["A Bader charge is not an oxidation state: in a salt it's usually smaller, and in an alloy it also counts how the atoms share the space.", "Our own script averages the atoms' charges, and gives any maximum of the density on a bond between two like atoms of a non-metal or metalloid to those atoms.", "The values leave out spin–orbit coupling."], "caution": "Some of these results are doubtful; see the notes after them.", "structure": {"cell": {"a": 5.463, "c": 7.704}, "sites": [["Sr", "4i", 0, 0.5, 0.2565], ["Ag", "1a", 0, 0, 0], ["Au", "1d", 0.5, 0.5, 0.5]], "relaxed_in": "r²SCAN", "starting_structure": "a calculated one from the Alexandria database"}, "values": {"mean_charges_e": null}, "ground_state": {"method": "r²SCAN", "program": "our DFT code", "energy_above_hull_meV_per_atom": 84, "magnetic_order": "ferromagnetic", "kind_of_order_is_decided_in_this_method": false}, "notes_on_the_results": {"notes": ["A run for this analysis departs from the ground state's: a moment differs by 0.27 μB. So one of the two isn't converged, or they are in different states. For that reason its figures, which follow, don't count as the crystal's values.", "Bader charges, in e, as each element's mean: Sr +1.16, Ag −2.18 and Au −2.48.", "The atoms' regions have mean volumes, in Å³, of: Sr 27.1, Ag 60.3 and Au 61.1.", "The remaining notes are on the crystal's structure and ground state.", "The magnetic order is undecided, since no order with opposed spins was tried. DFT often gives a metal weak moments that the real one lacks, so this one's may not be real."]}, "run_times": {"this_property": ["Our DFT code, r²SCAN single point with Bader charges (6 atoms, 392 k-points, spin-polarised): 6.0 min on 4 vCPUs (AMD EPYC)."]}}